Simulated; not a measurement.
{"formula": "Cu2ZnAsS4", "space_group": "I-42m", "property": "plasma frequency and Fermi velocity", "method": {"name": "r²SCAN", "program": "The DFT code and BoltzTraP2 26.3.1", "known_error": "In our tests on 28 metals, its plasma frequencies missed the measured ones by 13% in the median and were mostly too high, most of all in the magnets Fe and FeSn, at 1.7 and 2.6 times the measured."}, "notes": ["BoltzTraP2 interpolated the bands from 153 irreducible k-points. The sums over the Fermi surface are at 300 K, without spin–orbit coupling. The plasma frequency is Drude's, unscreened. All electrons are taken to have one mean free path λ, which isn't calculated. Correlations that make electrons heavier are left out."], "structure": {"cell": {"a": 5.366, "c": 10.717}, "sites": [["Cu", "4d", 0, 0.5, 0.25], ["Zn", "2a", 0, 0, 0], ["As", "2b", 0, 0, 0.5], ["S", "8i", 0.2457, 0.2457, 0.1321]], "relaxed_in": "r²SCAN", "starting_structure": "a calculated one from the Alexandria database"}, "values": {"plasma_frequency_eV": 1.98, "rms_fermi_velocity_1e5_m_per_s": 2.82, "resistivity_times_mean_free_path_1e-16_ohm_m2": 35.9, "lowest_plasma_frequency_eV": 1.4, "highest_plasma_frequency_eV": 2.21, "resistivity_times_mean_free_path_along_best_axis_1e-16_ohm_m2": 29.6, "resistivity_times_mean_free_path_along_worst_axis_1e-16_ohm_m2": 63.2}, "ground_state": {"method": "r²SCAN", "program": "dft", "energy_above_hull_meV_per_atom": 120, "magnetic_order": "none"}, "notes_on_the_results": {"notes": ["The plasma frequency is 2.21 eV in the ab plane and 1.40 along c, with a root mean square of 1.98. On their own k-mesh, these sums have 0.36 states per eV and atom at the Fermi level.", "The resistivity times λ is 29.6 × 10⁻¹⁶ Ω m² in the ab plane and 63.2 along c, with a harmonic mean of 35.9."]}, "run_times": {"this_property": ["r²SCAN single point with band energies, 2 runs (8 atoms, 288 k-points): 16 s (bands at 50 k-points) and 30 s (bands at 153 k-points) on 4 vCPUs.", "r²SCAN single point with band energies (8 atoms, 288 k-points, bands at 320 k-points): 18 s on 16 vCPUs (AMD EPYC).", "BoltzTraP2, band interpolation and Boltzmann transport, 2 runs (8 atoms, 3 bands): 3 s (50 irreducible k-points) and 3 s (153 irreducible k-points) on 4 vCPUs (Intel Xeon).", "Together these used 8.3 vCPU-minutes."]}}